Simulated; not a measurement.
{"material": "amorphous Si₇₃C₂₇ at 2.321 g/cm³", "nominal_atomic_percent": {"C": 27.0, "Si": 73.0}, "how_its_cells_were_made": "Learned potentials (NEPs) cooled 6 melts of about 100 atoms (starting temperature 2900 to 3300 K) at 6.3 to 29 K/ps, at the stated density. Of several coolings of each, the amorphous one of lowest energy was annealed by the learned potential PET-MAD. The amorphous ones were 5 from the NEP fitted to PBEsol. VASP, in r²SCAN+rVV10 without spin, then relaxed each glass's atoms at 0 K. Springs hindered gas molecules from forming while it was hot. The density is an input. So fast a quench leaves far more dangling bonds than a real film has, and the composition may really crystallise or unmix.", "remarks": ["Some of these results are doubtful; see the notes after them."], "cell": "Number 1 of 5. One cell's values scatter about the glass's.", "atoms_in_the_cell": {"C": 27, "Si": 73}, "structure": {"method": "A learned potential's quench, last relaxed in r²SCAN+rVV10 by our DFT code.", "cubic_cell_side_angstrom": 11.932, "positions_angstrom": {"C": [[9.48, 7.19, 2.55], [6.26, 7.03, 11.11], [7.97, 4.61, 3.63], [10.04, 9.33, 4.78], [10.89, 4.61, 8.06], [8.25, 1.95, 1.58], [10.51, 5.66, 4.89], [7.15, 8.98, 3.25], [0.52, 3.73, 5.51], [9.97, 9.97, 7.97], [6.64, 1.1, 5.73], [10.83, 3.42, 2.76], [9.25, 7.87, 10.36], [9.38, 2.75, 5.37], [8.14, 4.98, 9.71], [7.61, 7.71, 8.18], [11.54, 1.78, 7.69], [8.59, 2.29, 8.16], [8.51, 4.92, 0.8], [7.28, 10.0, 6.19], [10.79, 7.49, 7.41], [5.52, 5.87, 6.82], [9.47, 0.12, 6.02], [3.45, 2.21, 7.97], [8.56, 5.15, 6.84], [7.75, 7.18, 5.14], [7.52, 11.77, 8.61]], "Si": [[1.61, 4.38, 10.26], [5.32, 3.77, 10.82], [7.35, 6.47, 6.83], [7.81, 4.06, 11.21], [8.06, 8.12, 1.82], [2.9, 4.1, 3.51], [0.93, 8.17, 11.61], [2.53, 6.15, 11.64], [8.44, 0.47, 2.62], [7.0, 6.23, 0.89], [10.8, 8.35, 3.26], [0.73, 0.3, 7.67], [5.74, 10.7, 0.83], [8.84, 3.61, 2.21], [4.13, 5.73, 8.17], [6.34, 8.97, 7.51], [10.78, 7.02, 11.06], [0.85, 10.58, 6.01], [10.68, 11.15, 4.83], [11.77, 5.56, 9.44], [3.41, 11.05, 6.37], [9.87, 1.75, 6.88], [4.97, 3.26, 2.91], [11.65, 9.7, 1.42], [8.92, 6.17, 4.05], [0.3, 3.49, 7.35], [10.91, 9.1, 6.5], [8.17, 8.96, 4.88], [5.79, 4.04, 6.45], [1.18, 2.04, 10.67], [1.32, 9.32, 9.51], [8.0, 4.01, 5.49], [6.95, 1.42, 7.67], [2.52, 6.84, 6.81], [1.7, 5.3, 5.17], [1.92, 2.25, 0.94], [5.22, 2.24, 5.06], [6.23, 9.03, 11.16], [0.64, 7.41, 8.19], [6.56, 10.73, 2.99], [11.22, 10.65, 9.29], [7.71, 6.75, 9.84], [2.54, 0.92, 9.03], [5.97, 10.59, 9.26], [9.4, 8.28, 8.53], [4.38, 2.29, 0.67], [11.75, 4.96, 2.08], [7.82, 1.78, 11.75], [3.25, 1.5, 6.14], [10.3, 5.83, 6.72], [5.22, 2.76, 8.47], [10.01, 6.05, 1.08], [3.44, 10.7, 8.8], [6.03, 11.23, 5.37], [11.17, 1.18, 9.49], [8.72, 1.05, 9.6], [1.99, 4.57, 1.4], [0.05, 6.41, 3.94], [5.69, 0.6, 11.4], [0.13, 1.91, 2.65], [4.68, 6.04, 10.54], [10.78, 3.81, 4.61], [6.17, 7.45, 4.11], [8.97, 4.16, 8.34], [1.57, 2.45, 4.6], [8.56, 10.95, 7.23], [2.58, 3.88, 8.2], [6.28, 5.25, 2.93], [4.76, 7.52, 6.1], [8.58, 9.14, 11.65], [10.29, 10.68, 11.64], [10.89, 11.78, 2.52], [8.4, 1.17, 4.89]]}}, "density": {"method": "It's an input.", "g_per_cm3": 2.32}, "pressure": {"method": "The static pressure at that density, in r²SCAN+rVV10 by our DFT code.", "known_error": "It was within 1.5 GPa of VASP's in 19 films. It depends on the quench, and isn't a prediction of a deposited film's stress.", "gpa": -3.9}, "thermal_conductivity": {"method": "Calculated by the harmonic theory of Allen and Feldman, in r²SCAN+rVV10 without spin, by our plane-wave PAW DFT code. That relaxed the cell's atoms again at its volume, to 0.003 eV/Å, and found its force constants by perturbation theory, at 500 eV and the k-point (¼, ¼, ¼). They were interpolated to 4×4×4 wavevectors. The long-ranged forces of the Born charges are left out in this cell, where the filled and empty levels at that k-point, which may be a defect's, lie within 0.5 eV, and the levels there are smeared by 0.05 eV. A mode's diffusivity sums its couplings to the others by the heat flux, and we gave that sum's delta function a Gaussian's standard deviation of 1.3 meV, which is four spacings of the lower half of the modes. The modes have Bose–Einstein statistics, and the structure is frozen at every temperature. Anharmonicity, the long free paths of sound waves, any electrons' heat and a film's interfaces are left out.", "known_error": "It failed its check, and can read far too low. For 17 films of silicon nitride, silicon and carbon at room temperature, it gave a median 0.7 of the measured value, and 0.4 to 1.0 for eight in ten. It told them apart no better than one constant does. Hydrogenated silicon came out at a third of the measured value, and a bulk diamond-like carbon at under a tenth. Three carbon films read 0.8 to 1.5 at room temperature, and 0.4 to 0.9 at 100 K.", "cautions": ["Some of these results are doubtful; see the notes after them."], "at_300_k_w_per_m_k": 0.705, "along_x_y_and_z_at_300_k_w_per_m_k": [0.592, 0.767, 0.757], "by_temperature_w_per_m_k": {"100 K": 0.369, "150 K": 0.52, "200 K": 0.612, "250 K": 0.669, "300 K": 0.705, "400 K": 0.747, "500 K": 0.768, "600 K": 0.781}, "notes_on_the_results": {"cautions": ["In this cell, halving or doubling the Gaussian changes the value at 100 K by 13%."]}}, "notes_on_the_results": {"remarks": ["1 of the 6 melts ended with crystallites or stacked layers, and is left out.", "The cells that count have small voids, as 2% of their volume lies over 2.5 Å from any atom."]}, "run_times": ["r²SCAN+rVV10 relaxation, perturbation theory and Allen–Feldman sums in our DFT code (100 atoms): 584 s on 16 vCPUs (AMD EPYC)."]}